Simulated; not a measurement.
{"formula": "Ta2Ni7", "space_group": "C2/m", "property": "optical response and colour of a metal", "method": {"name": "r²SCAN", "program": "dft", "known_error": "In our tests on 21 metals, its reflectance near 633 nm missed the measured one by 4 percentage points in the median, but by 19 to 28 in copper, TiN and AuAl₂, and in an earlier test by 38 in VN."}, "notes": ["The spectrum is that of independent particles, without local fields or spin–orbit coupling. The free electrons' damping isn't calculated, but taken as 0.1 eV. The transitions between bands are smeared by 0.1 eV, and their lifetimes, which would smooth peaks and dips, are left out.", "A reflectance is a flat surface's at normal incidence, and the colour is that of its mirror reflection in daylight. They and ε are means over polarisations. The film is free-standing and has that mean ε, and the sunlight is AM1.5G. The sphere is far smaller than the wavelength, and a value for a range is a mean over photon energy. The dip is the lowest clear local minimum from 390 to 750 nm, and its place is only rough.", "The lowest plasmon is taken as the first energy at which ε₁ rises through zero with an ε₂ under 2, or under 5 if that zero is sharp. The strongest peak of energy loss can lie far higher. Over 8 eV ε₁ often grazes zero, so the plasmon can be many eV wide, and another zero could have counted. Its energy hasn't been tested against measurement."], "structure": {"cell": {"a": 4.526, "b": 7.997, "c": 6.148, "beta": 107.28}, "sites": [["Ta", "4i", 0.3879, 0, 0.7351], ["Ni", "2a", 0, 0, 0], ["Ni", "4e", 0.25, 0.25, 0], ["Ni", "8j", 0.1424, 0.1596, 0.3489]], "relaxed_in": "r²SCAN", "starting_structure": "a calculated one, made by putting other elements into a structure from the Materials Project or the Crystallography Open Database and relaxing it with the learned potential PET-OMat"}, "values": {"unscreened_plasma_energy_of_free_electrons_eV": 3.13, "least_unscreened_plasma_energy_over_polarisations_eV": 2.61, "polarisation_of_plasmon_and_onset": "in the direction in which the crystal conducts best", "lowest_plasmon_eV": 16.73, "interband_onset_eV": null, "reflectance_percent": {"450 nm": 60, "550 nm": 57, "633 nm": 62, "650 nm": 63}, "permittivity_at_633_nm": {"ε1": -5.1, "ε2": 27}, "dip_in_reflectance": {"wavelength_nm": 530, "reflectance_percent": 57}, "interband_ε2": {"0.5 eV": 111, "0.75 eV": 79, "1 eV": 57, "1.25 eV": 45, "1.5 eV": 38, "2 eV": 26, "3 eV": 20, "5 eV": 9.3}, "plasmonic_quality_−ε1/ε2_at_633_nm": 0.18, "colour_CIELAB": {"L*": 81, "a*": 4, "b*": -1, "C*": 4}, "sunlight_absorbed_by_an_opaque_piece_percent": 35, "daylight_through_a_10_nm_film_percent": 18, "width_of_hyperbolic_range_eV": 0.0, "absorption_of_a_small_sphere_in_water_um2_per_um3": {"400 to 700 nm": 11, "700 to 1350 nm": 3.5}, "mean_interband_ε2_from_800_to_2500_nm": 62}, "ground_state": {"method": "r²SCAN", "program": "dft", "energy_above_hull_meV_per_atom": 17, "magnetic_order": "none"}, "notes_on_the_results": {"notes": ["The free electrons' plasma energy is 3.13 eV (3.6 nearly perpendicular to the ab plane, 3.1 at 5° from a and 2.6 along b). The plasmon is given for light polarised in the direction in which the crystal conducts best. That polarisation's ε₁ first rises through zero at 10.43 eV, but with an ε₂ of 2.4 that is too damped to count as a plasmon. With such a loss a zero counts only if its width is under a fifth of its energy, and this one's width is 10.29 eV. The lowest zero that is sharp, or has little loss, is the plasmon at 16.73 eV.", "For light polarised in the direction in which the crystal conducts best, the ε₂ of the transitions between bands is already over 1 at 0.3 eV, the lowest energy that is looked at, so no onset is given. A clear window, in which it stays under 1 just above the plasmon, is looked for only where the plasmon lies under 5 eV.", "The absorption of a small sphere of it in water has no strong, clear peak between 0.5 and 5 eV, but rises to 59 μm² per μm³ by 5 eV. The sphere's plasmon needs ε₁ near −3.5 and a small ε₂.", "From 0.32 eV to 1.21 eV, ε₁ is negative for one polarisation and positive for another, and that is the widest of several such stretches. But to count as hyperbolic it has to be larger in size than ε₂ in both, and no such range is 0.05 eV wide. Within that stretch it comes nearest at 0.56 eV, where ε is −28 + 130i at 37° from c and 18 + 95i along b."]}, "run_times": {"this_property": ["r²SCAN single point with independent-particle optics (9 atoms, 640 k-points, 160-point k-mesh for the optics, 157 bands, k·p interpolation between the k-points): 3.9 min on 4 vCPUs (AMD EPYC)."]}}